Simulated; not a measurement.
{"series": "Ni in place of Al at the interfaces of RuAl (CsCl type)", "what_changes": "the other material or the faces that meet", "about": "These values are gathered from the members' own records, and the series may have further members that aren't given here. A pair of members is compared in the methods that have both. The methods disagree on it if two put it in opposite orders, each by more than any stated margin, and it's otherwise too close to tell if one is within that margin. Signs are counted likewise. A percentage is null where the mean size is within the margin. Agreement between methods doesn't show that they're right.", "quantities": [{"quantity": "segregation energy, in eV: the guest's lowest form at the interface less its lowest in the bulk, so negative where it's bound", "methods_and_checks": ["r²SCAN relaxations, from a learned potential's search, with the other methods as single points on those structures, scaled to their own lattices. They're at 0 K, with one guest in a small periodic cell. A guest is kept to its named sort of site, in the bulk too, though it may prefer another. In our tests on 6 cases at interfaces, twice the area moved the lowest segregation energy by 0.04 eV on average (8% of the mean size, and at most 0.11 eV), and the change in the work of separation by 0.07 eV on average (8% of the mean size, and at most 0.18 eV). Harder searches on other potentials found a form over 0.05 eV lower, in the bulk or at the interface, in none of 20 random cases, and on the faces in 4 of 20. None of those tests had a compound wire or SiO2. Too few measurements could be compared to pass or fail our segregation energies at interfaces. Against the only one, a loosely measured enthalpy at Al's interface with Al₂O₃, r²SCAN bound the guest too weakly, by 57% of the measured size."], "members": [{"member": "coincidence interface of RuAl(110) with Si-terminated 3C-SiC(111)", "r²SCAN": -0.81, "PBEsol": -0.83, "RPBE": -0.75}, {"member": "coincidence interface of RuAl(110) with Ti-terminated TiN(111)", "r²SCAN": -0.37, "PBEsol": -0.38, "RPBE": -0.37}, {"member": "metastable form of the coincidence interface of RuAl(110) with O-terminated α-quartz SiO2(0001)", "note": "The clean interface is only metastable. In r²SCAN and RPBE, at the interface, the cell without the guest is magnetic, which may be an artefact. The clean interface already has Ru on sites of the crystal's Al (0.5 to 2.6 Å from the plane). Sites here are named by their atoms in the clean cell. So a guest or vacancy in such an atom's place is really on the other sublattice, and its binding includes that antisite's removal, while the other element in its place restores the crystal's order.", "r²SCAN": -0.28, "PBEsol": -0.3, "RPBE": -0.3}, {"member": "coincidence interface of RuAl(110) with O-terminated α-quartz SiO2(0001)", "note": "In r²SCAN and RPBE, at the interface, the cell without the guest is magnetic, which may be an artefact. The clean interface already has Ru on sites of the crystal's Al (2.4 to 2.6 Å from the plane). Sites here are named by their atoms in the clean cell. So a guest or vacancy in such an atom's place is really on the other sublattice, and its binding includes that antisite's removal, while the other element in its place restores the crystal's order.", "r²SCAN": -0.37, "PBEsol": -0.4, "RPBE": -0.41}], "agreement": {"margin": 0.05, "all methods": {"on_each_member's_sign": {"agree": 4, "disagree": 0}, "on_each_pair's_order": {"agree": 5, "disagree": 0, "too_close_to_tell": 1}}, "PBEsol against r²SCAN": {"on_each_member's_sign": {"agree": 4, "disagree": 0}, "on_each_pair's_order": {"agree": 5, "disagree": 0, "too_close_to_tell": 1}, "mean_difference": -0.02, "mean_absolute_difference_as_percent_of_the_mean_size": 4.4, "mean_absolute_difference_in_changes_between_members_as_percent_of_their_mean_size": 3.8}, "RPBE against r²SCAN": {"on_each_member's_sign": {"agree": 4, "disagree": 0}, "on_each_pair's_order": {"agree": 5, "disagree": 0, "too_close_to_tell": 1}, "mean_difference": 0.0, "mean_absolute_difference_as_percent_of_the_mean_size": 6.6, "mean_absolute_difference_in_changes_between_members_as_percent_of_their_mean_size": 20.1}}}]}